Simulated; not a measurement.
{"material": "amorphous SiO₂/largely crystalline HfO₂ with an oxide layer of 75% Ga and 25% Pr", "family": "dipole layers between amorphous silica and largely crystalline hafnia", "design": {"dopant": "Ga", "codopant": "Pr", "share": 25}, "added_cations_1e14_per_cm2": {"Ga": 5.44, "Pr": 1.81}, "method": "Learned potentials made this structure. NEP89 quenched the two films, and PET-MAD relaxed them, and then, with every mass set to 25 u, melted the middle of the stack at 5000 K, held it at 3200 K for 4.5 ps, cooled it to 1400 K in 9 ps and then to 100 K, and relaxed it. r²SCAN in our DFT code at 500 eV (PAW, Γ point, dipole correction) then relaxed it for up to 12 steps, towards 0.12 eV/Å. Atoms tagged 0 stayed where the potentials put them, and those tagged 2 moved as one body. The undoped stacks' and crystalline oxides' values were calculated beforehand in our DFT code, with the same PAW files. A threshold shift is the vacuum step of a blank, which is the same stack with a layer of HfO₂, less this stack's. The learned potential is poor for open 4f shells, so it melted La in place of Pr, and only the DFT relaxation tells the two apart. There Pr is trivalent, with its 4f electrons held in the core, so their levels are left out of the gap.", "check_against_measurements": "This method missed its check: for six elements, differences between mean shifts were 0.32 V off, where 0.25 was allowed and predicting no change gives 0.44. That supports a large change's direction, and not its size. The other quantities are unchecked. No measured shift was compared for Ga. No measured shift was compared for Pr.", "limits": "There is no silicon channel, gate metal or fixed charge, and the layer was put at the interface by hand. The potentials have no explicit long-range electrostatics. PET-MAD's energies favour large dipoles more than r²SCAN's do, so it probably exaggerates differences between layers. The slab's free faces can set its gap. The melt's height is fixed by an assumed volume for each oxide, which the added thickness mostly repeats.", "note": "This is one small glass. Its step scatters from glass to glass by 0.6 to 1.2 V, depending on the layer, so only the mean of many is a prediction. A state's shares are as our DFT code divides it among the atoms, and another division would give other shares.", "caution": "Some of these results are doubtful; see the notes after them.", "zero_of_the_shifts": "The blank only adds HfO₂ to HfO₂, which should shift nothing, yet its vacuum step lies 0.26 ± 0.05 V from that of the stack with no layer, for an unknown cause. So the zero of these shifts is unsure by about that much, and those from the blank were mostly more negative than the measured ones. This layer's mean shift is negative from the blank and positive from the stack with no layer, so the calculation doesn't show which way it moves a threshold.", "threshold_shift_of_all_cells_V": {"mean": -0.034, "standard_error": 0.068, "cells": 127, "mean_from_the_stack_with_no_layer": 0.227}, "r2SCAN": {"vacuum_step_hafnia_less_silica_eV": -0.954, "slab_gap_eV": 3.672, "highest_filled_state_shares": {"O": 0.94, "Si": 0.0, "Hf": 0.04, "Ga": 0.01, "Pr": 0.01}, "lowest_empty_state_shares": {"O": 0.56, "Si": 0.04, "Hf": 0.1, "Ga": 0.29, "Pr": 0.01}, "threshold_shift_V": -0.9, "largest_force_left_eV_per_angstrom": 0.077, "dopants": {"Ga": {"effective_coordination_number": 4.15, "oxygen_bond_angstrom": 1.885, "share_of_its_oxygens_on_Si": 0.47, "share_of_its_oxygens_on_Hf": 0.47}, "Pr": {"effective_coordination_number": 4.67, "oxygen_bond_angstrom": 2.358, "share_of_its_oxygens_on_Si": 0.45, "share_of_its_oxygens_on_Hf": 0.64}}, "Si_O_Si_bridges": 41, "oxygens_on_one_Si": 14, "O_O_bonds": 0}, "structure_from_the_learned_potentials": {"cell_angstrom": [10.5, 10.5, 29.0], "elements": "O O O O O O O O O O Si O O Si O Si O Si Si Si O O Si O Si Si O O O O O O O O O Si Si Si Si O O O O Si Si Si Si O O O O O O Si O Si Si Si O Si Si O O O Si O O O O O O O Hf O O Hf O O O Hf Hf O Hf O Hf Hf Hf Hf O Hf O O Hf O O O Hf Hf Hf O O O O O O O O O O O O Hf Hf O Hf Hf O O O Hf O O Hf O O O O O Hf O O O O O O Hf O O Hf O O O O Hf Ga O O O Ga Pr O Ga O O O O Ga O O Ga Ga O O Pr", "tags": "00000010100110011001011100111000000101111111001101010010101110101011111111121122221111221121212211222221111222121122121111112121212212212211222211111111111111111111", "positions_angstrom": [[5.554, 1.892, 6.36], [6.562, 4.452, 5.851], [10.26, 9.547, 7.797], [0.335, 1.472, 8.916], [4.855, 10.169, 7.724], [3.696, 0.195, 5.383], [6.873, 2.629, 13.184], [0.95, 10.071, 5.47], [2.579, 0.354, 12.359], [6.982, 8.707, 7.825], [5.445, 3.518, 6.654], [2.072, 2.999, 12.215], [3.79, 8.788, 14.64], [2.313, 3.588, 6.287], [0.058, 5.784, 8.062], [3.583, 7.129, 9.808], [3.286, 1.418, 15.098], [0.138, 5.9, 6.448], [1.889, 1.726, 8.519], [0.521, 6.776, 13.544], [4.656, 7.613, 8.629], [2.731, 8.404, 10.346], [2.264, 8.997, 18.786], [5.297, 3.291, 15.01], [2.177, 0.62, 5.844], [10.296, 10.442, 9.126], [5.483, 0.251, 13.651], [4.184, 6.518, 11.19], [7.032, 0.756, 11.511], [8.821, 9.131, 5.766], [3.919, 3.954, 6.196], [5.776, 3.847, 8.244], [0.394, 7.495, 6.098], [2.238, 0.575, 7.452], [6.264, 9.827, 5.584], [5.612, 5.963, 11.708], [7.304, 8.705, 6.212], [2.984, 1.704, 11.567], [0.912, 5.894, 9.391], [9.414, 7.07, 13.805], [8.706, 0.052, 9.578], [6.241, 5.46, 10.299], [0.396, 7.263, 10.062], [0.615, 3.505, 12.861], [7.601, 5.665, 6.294], [6.919, 4.729, 9.048], [7.596, 9.999, 10.645], [4.089, 6.111, 15.063], [7.612, 5.646, 7.916], [2.533, 6.025, 9.198], [9.173, 5.46, 5.847], [8.373, 8.925, 11.554], [2.057, 3.175, 7.835], [10.387, 9.056, 6.254], [0.59, 9.812, 10.402], [5.102, 0.3, 6.24], [6.274, 3.977, 13.903], [5.566, 8.991, 8.59], [0.392, 4.609, 10.215], [1.192, 8.398, 10.878], [5.975, 1.354, 12.558], [7.103, 7.134, 5.757], [5.33, 4.732, 12.784], [1.957, 2.213, 5.421], [9.352, 4.421, 10.788], [1.336, 4.87, 5.937], [6.153, 9.423, 10.034], [8.879, 5.796, 11.421], [4.586, 1.988, 11.891], [0.913, 5.17, 13.244], [2.732, 1.664, 9.943], [6.492, 7.028, 12.507], [7.255, 10.018, 17.172], [2.212, 8.67, 17.121], [8.32, 7.395, 19.98], [1.299, 7.264, 22.084], [7.302, 6.472, 17.404], [7.683, 4.669, 19.589], [8.299, 5.898, 23.56], [10.049, 4.599, 23.189], [4.801, 2.015, 22.087], [4.801, 5.895, 23.556], [9.542, 4.269, 19.856], [8.681, 2.238, 19.878], [0.828, 4.968, 17.354], [8.226, 6.544, 15.717], [6.547, 9.848, 23.186], [6.552, 4.602, 23.187], [7.164, 1.11, 15.919], [6.311, 3.074, 18.822], [6.548, 8.375, 21.794], [9.765, 5.3, 16.099], [1.298, 2.013, 22.088], [10.314, 5.99, 18.855], [1.298, 8.704, 23.609], [8.297, 0.646, 23.564], [5.495, 10.224, 19.726], [10.217, 1.129, 18.845], [10.047, 9.849, 23.187], [3.05, 3.125, 21.803], [10.049, 3.125, 21.801], [8.296, 8.705, 23.606], [4.802, 3.455, 23.614], [9.736, 8.055, 16.804], [2.278, 4.204, 19.088], [4.795, 7.202, 19.975], [5.13, 4.866, 19.027], [4.796, 0.646, 23.559], [10.049, 8.375, 21.797], [3.049, 8.376, 21.797], [10.277, 3.411, 18.214], [8.298, 7.263, 22.082], [3.335, 5.892, 19.296], [4.553, 2.508, 17.592], [4.798, 7.264, 22.082], [3.05, 4.599, 23.189], [1.209, 1.917, 20.031], [1.3, 5.894, 23.557], [2.611, 6.137, 17.382], [6.6, 6.46, 19.259], [5.209, 10.232, 16.493], [1.808, 3.6, 16.245], [9.822, 8.125, 18.875], [0.776, 9.665, 19.073], [8.3, 3.456, 23.614], [3.596, 9.817, 19.152], [10.046, 5.846, 21.602], [6.366, 8.822, 18.665], [8.299, 2.013, 22.089], [4.731, 1.87, 20.024], [1.298, 3.453, 23.617], [3.042, 0.597, 21.602], [10.014, 1.212, 16.78], [3.049, 5.848, 21.603], [10.045, 0.597, 21.604], [2.989, 2.326, 18.991], [4.799, 8.703, 23.61], [6.546, 0.597, 21.603], [1.348, 1.62, 15.894], [6.553, 0.915, 18.587], [1.296, 0.645, 23.561], [6.551, 5.847, 21.599], [6.552, 3.126, 21.8], [3.048, 9.85, 23.187], [5.131, 1.59, 16.058], [8.202, 3.907, 9.74], [1.05, 7.864, 12.432], [7.225, 3.457, 17.241], [0.694, 8.77, 15.944], [8.629, 2.865, 15.697], [1.958, 7.569, 19.591], [3.112, 7.362, 15.86], [7.394, 4.939, 14.584], [1.92, 1.215, 17.742], [1.193, 10.206, 14.957], [0.416, 2.672, 14.231], [2.953, 10.354, 14.074], [7.144, 8.534, 15.519], [9.756, 3.361, 11.993], [5.578, 9.333, 14.882], [8.272, 7.278, 12.228], [1.289, 7.226, 14.956], [8.876, 9.944, 18.557], [3.238, 4.244, 14.502]]}, "structure_after_r2SCAN": {"cell_angstrom": [10.5, 10.5, 29.0], "elements": "O O O O O O O O O O Si O O Si O Si O Si Si Si O O Si O Si Si O O O O O O O O O Si Si Si Si O O O O Si Si Si Si O O O O O O Si O Si Si Si O Si Si O O O Si O O O O O O O Hf O O Hf O O O Hf Hf O Hf O Hf Hf Hf Hf O Hf O O Hf O O O Hf Hf Hf O O O O O O O O O O O O Hf Hf O Hf Hf O O O Hf O O Hf O O O O O Hf O O O O O O Hf O O Hf O O O O Hf Ga O O O Ga Pr O Ga O O O O Ga O O Ga Ga O O Pr", "tags": "00000010100110011001011100111000000101111111001101010010101110101011111111121122221111221121212211222221111222121122121111112121212212212211222211111111111111111111", "positions_angstrom": [[5.554, 1.892, 6.36], [6.562, 4.452, 5.851], [10.26, 9.547, 7.797], [0.335, 1.472, 8.916], [4.855, 10.169, 7.724], [3.696, 0.195, 5.383], [6.871, 2.699, 13.041], [0.95, 10.071, 5.47], [2.554, 0.411, 12.218], [6.982, 8.707, 7.825], [5.445, 3.518, 6.654], [2.049, 3.069, 12.141], [3.73, 8.833, 14.415], [2.313, 3.588, 6.287], [0.058, 5.784, 8.062], [3.563, 7.169, 9.77], [3.212, 1.485, 14.887], [0.138, 5.9, 6.448], [1.889, 1.726, 8.519], [0.497, 6.826, 13.428], [4.656, 7.613, 8.629], [2.724, 8.472, 10.242], [2.119, 9.151, 18.541], [5.232, 3.33, 14.809], [2.177, 0.62, 5.844], [10.296, 10.442, 9.126], [5.483, 0.287, 13.43], [4.156, 6.611, 11.167], [7.003, 0.904, 11.314], [8.821, 9.131, 5.766], [3.919, 3.954, 6.196], [5.776, 3.847, 8.244], [0.394, 7.495, 6.098], [2.238, 0.575, 7.452], [6.264, 9.827, 5.584], [5.584, 6.038, 11.642], [7.304, 8.705, 6.212], [2.976, 1.78, 11.504], [0.921, 5.919, 9.377], [9.397, 7.146, 13.624], [8.695, 0.071, 9.504], [6.217, 5.513, 10.248], [0.409, 7.303, 10.013], [0.575, 3.58, 12.744], [7.601, 5.665, 6.294], [6.919, 4.729, 9.048], [7.576, 10.078, 10.579], [4.089, 6.206, 14.942], [7.612, 5.646, 7.916], [2.534, 6.04, 9.182], [9.173, 5.46, 5.847], [8.336, 9.054, 11.552], [2.057, 3.175, 7.835], [10.387, 9.056, 6.254], [0.564, 9.844, 10.415], [5.102, 0.3, 6.24], [6.223, 4.028, 13.74], [5.566, 8.991, 8.59], [0.397, 4.636, 10.201], [1.21, 8.44, 10.822], [5.96, 1.439, 12.408], [7.103, 7.134, 5.757], [5.26, 4.787, 12.658], [1.957, 2.213, 5.421], [9.328, 4.476, 10.713], [1.336, 4.87, 5.937], [6.142, 9.43, 10.028], [8.851, 5.893, 11.238], [4.56, 2.107, 11.813], [0.904, 5.227, 13.131], [2.762, 1.711, 9.893], [6.493, 7.083, 12.434], [7.198, 10.106, 16.921], [2.125, 8.812, 16.894], [8.174, 7.536, 19.672], [1.116, 7.434, 21.765], [7.147, 6.549, 17.12], [7.542, 4.835, 19.321], [8.115, 6.068, 23.241], [9.866, 4.769, 22.87], [4.618, 2.185, 21.768], [4.618, 6.065, 23.237], [9.392, 4.398, 19.536], [8.476, 2.393, 19.566], [0.715, 5.074, 17.071], [8.116, 6.64, 15.476], [6.364, 10.018, 22.867], [6.368, 4.772, 22.868], [7.075, 1.2, 15.686], [6.219, 3.203, 18.573], [6.364, 8.545, 21.475], [9.663, 5.379, 15.822], [1.115, 2.183, 21.77], [10.178, 6.083, 18.562], [1.114, 8.874, 23.29], [8.114, 0.816, 23.245], [5.379, 10.342, 19.434], [10.081, 1.255, 18.558], [9.864, 10.019, 22.868], [2.867, 3.294, 21.484], [9.866, 3.295, 21.482], [8.113, 8.874, 23.287], [4.619, 3.625, 23.295], [9.643, 8.147, 16.598], [2.135, 4.325, 18.809], [4.609, 7.368, 19.659], [4.984, 5.004, 18.759], [4.612, 0.816, 23.24], [9.866, 8.545, 21.478], [2.866, 8.546, 21.478], [10.116, 3.518, 17.885], [8.115, 7.433, 21.763], [3.196, 6.0, 19.037], [4.418, 2.617, 17.326], [4.615, 7.433, 21.764], [2.867, 4.769, 22.87], [1.022, 2.117, 19.734], [1.116, 6.064, 23.238], [2.476, 6.278, 17.154], [6.439, 6.62, 18.957], [5.134, 10.287, 16.242], [1.735, 3.692, 16.013], [9.765, 8.224, 18.671], [0.654, 9.855, 18.814], [8.116, 3.626, 23.295], [3.462, 9.939, 18.916], [9.863, 6.016, 21.283], [6.244, 8.923, 18.384], [8.116, 2.182, 21.77], [4.594, 2.002, 19.731], [1.115, 3.623, 23.298], [2.858, 0.767, 21.284], [9.912, 1.278, 16.493], [2.866, 6.018, 21.284], [9.861, 0.767, 21.285], [2.86, 2.455, 18.716], [4.615, 8.873, 23.291], [6.363, 0.767, 21.284], [1.271, 1.688, 15.657], [6.427, 1.018, 18.302], [1.113, 0.814, 23.242], [6.367, 6.017, 21.28], [6.368, 3.296, 21.481], [2.864, 10.02, 22.868], [5.07, 1.651, 15.855], [8.18, 3.89, 9.712], [1.112, 7.9, 12.36], [7.108, 3.569, 16.997], [0.6, 8.857, 15.746], [8.565, 2.947, 15.463], [1.678, 7.725, 19.329], [3.056, 7.455, 15.666], [7.348, 4.993, 14.381], [1.788, 1.319, 17.51], [1.117, 10.267, 14.732], [0.308, 2.735, 14.083], [2.88, 10.393, 13.921], [7.106, 8.617, 15.265], [9.688, 3.438, 11.93], [5.522, 9.379, 14.646], [8.257, 7.36, 12.082], [1.226, 7.267, 14.841], [8.772, 10.045, 18.314], [3.222, 4.317, 14.35]]}, "notes_on_the_results": {"known_limit": "Where our DFT code holds a lanthanide's 4f shell in the core, it uses pslibrary's PAW files with an added f projector. That projector was set by agreement with VASP, so a repeat in VASP isn't wholly independent. "}, "run_times": ["melt and quench of 2 cells with the learned potential PET-MAD, 64 runs (164 atoms): 2,189 to 5,315 s each on 4 vCPUs (AMD EPYC, Intel Xeon).", "r²SCAN relaxation in our DFT code, 127 runs (164 atoms): 112 to 1,288 s each on 16 vCPUs (AMD EPYC, Intel Xeon).", "HSE06 single point in our DFT code, 4 runs (164 atoms): 423 to 804 s each on 16 vCPUs (AMD EPYC, Intel Xeon).", "r²SCAN relaxation in our DFT code (164 atoms): 599 s on 16 vCPUs (AMD EPYC)."]}